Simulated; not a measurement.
{"formula": "Pd8GeTe2", "space_group": "C2/m", "property": "orbital make-up of the electronic states", "method": {"name": "r²SCAN, with Löwdin's projections of the states", "program": "our DFT code", "known_error": "In our tests on 61 crystals, our DFT code and VASP agreed within 0.05 eV on a centre and 1 point on a share nine times in ten, but another choice of orbitals often changes a share by 10 to 60% of itself, and typically moves a centre by 0.1 eV, or by 0.3 for an early metal's d and 0.7 for a metal's p."}, "notes": ["Our DFT code projects the states on free atoms' orbitals, made orthogonal by Löwdin's method, and our own script averages over energy, so counts and shares are approximate.", "A shell's centre is the mean energy of the middle 80% of its filled states, over all its element's atoms, and its marks are the means around their 10% and 90% points. Its count includes its share of the bonds, so a formally empty shell has one too.", "Energies are from the Fermi level, and states are counted down to −12 eV, or −17 for Ge 4s, Ge 4p, Te 5s and Te 5p. A shell may have gaps between its marks, so its centre is a mean and needn't be a level. Weight in a distant band can pull a mark far out, and the centre too.", "Densities of states are of both spins, and are converged to about 5%, except beside narrow peaks and in dips. Those at the Fermi level are averaged over about 0.1 eV, so beside a steep edge they take in its tail.", "The rest of the states lies in shells that aren't named, such as most elements' outer s, or in no orbital, as between the atoms. Most metals' empty p shells aren't projected on, so their neighbours' counts and shares take in part of that weight.", "These states are calculated without spin–orbit coupling, which would split Te 5p."], "caution": "The crystal's structure or ground state is in some doubt; see the notes after the results.", "values": {"filled_shells": {"Pd 4d": {"electrons_per_atom": 9.3, "centre_eV": -2.94, "lower_mark_eV": -5.1, "upper_mark_eV": -1.3}, "Ge 4s": {"electrons_per_atom": 1.4, "centre_eV": -9.59, "lower_mark_eV": -10.3, "upper_mark_eV": -3.1}, "Ge 4p": {"electrons_per_atom": 2.7, "centre_eV": -4.22, "lower_mark_eV": -6.1, "upper_mark_eV": -0.9}, "Te 5s": {"electrons_per_atom": 1.7, "centre_eV": -12.83, "lower_mark_eV": -13.5, "upper_mark_eV": -5.5}, "Te 5p": {"electrons_per_atom": 4.0, "centre_eV": -5.15, "lower_mark_eV": -6.8, "upper_mark_eV": -0.9}}, "states_at_the_fermi_level_per_eV_per_atom": 0.37, "mean_states_per_eV_per_atom_in_ranges_from_the_fermi_level": {"−1.5 to 0 eV": 0.78, "−0.3 to 0 eV": 0.39, "0 to 0.3 eV": 0.33, "0 to 1.5 eV": 0.34}, "shares_at_the_fermi_level_percent": {"Pd 4d": 54, "Te 5p": 24, "Ge 4p": 7, "Te 5s": 3, "Ge 4s": 2, "the rest": 10}, "states_at_the_fermi_level_per_eV_per_atom_of_its_element": {"Pd 4d": 0.27, "Ge 4s": 0.072, "Ge 4p": 0.3, "Te 5s": 0.051, "Te 5p": 0.49}}, "structure": {"cell": {"a": 14.35, "b": 4.254, "c": 6.597, "beta": 114.03}, "sites": [["Pd", "4i", 0.0825, 0, 0.4244], ["Pd", "4i", 0.1683, 0, 0.9436], ["Pd", "4i", 0.3131, 0, 0.7206], ["Pd", "4i", 0.4697, 0, 0.1744], ["Ge", "2a", 0, 0, 0], ["Te", "4i", 0.3275, 0, 0.3318]], "relaxed_in": "r²SCAN", "starting_structure": "a calculated one from the Alexandria database"}, "ground_state": {"method": "r²SCAN", "program": "our DFT code", "energy_above_hull_meV_per_atom": 26, "magnetic_order": "none"}, "notes_on_the_results": {"notes": ["Within 1.5 eV of the Fermi level the density of states, per eV and atom and averaged over about 0.1 eV, is highest (1.67) at the lower end of that range. Within 1.5 eV of the Fermi level it is lowest (0.24) at +1.35 eV.", "The remaining notes are on the crystal's structure and ground state.", "Another structure of this formula, one from the Materials Project in space group R3c, lies 19 meV per atom below the crystal."]}, "run_times": {"this_property": ["Our DFT code, r²SCAN single point with density of states (11 atoms, 486 k-points, 2,816-point k-mesh for the density of states): 74 s on 16 vCPUs (AMD EPYC)."]}}